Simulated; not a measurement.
{"material": "amorphous Al₃₉Sn₃₂Zn₂₉ oxide", "nominal_atomic_percent": {"Al": 15.51, "O": 60.24, "Sn": 12.72, "Zn": 11.53}, "how_its_cells_were_made": "The learned potential PET-MAD-S 1.6 cooled 6 melts of about 103 atoms (starting temperature 3400 to 4100 K) at 74 to 89 K/ps, with its pressure corrected to DFT's, to 45% of their starting temperature, and then to 300 K in a few ps. VASP, in r²SCAN+rVV10 without spin, then relaxed each glass's atoms and volume at 0 K. Springs kept the hot anions from pairing. So fast a quench leaves more disorder than a real glass has, and the composition may really crystallise or unmix.", "cells": 6, "density": {"method": "The volume that VASP's r²SCAN+rVV10 gave after the learned potential's quench.", "known_error": "It was 4% from the measured density (root mean square) in 45 oxide glasses and dense films.", "g_per_cm3": 5.06}, "thermal_conductivity": {"method": "Calculated by the harmonic theory of Allen and Feldman, in r²SCAN+rVV10 without spin, by our plane-wave PAW DFT code. That relaxed each cell's atoms again at its volume, to 0.003 eV/Å, and found its force constants by perturbation theory, at 500 eV and Γ. They were interpolated to 4×4×4 wavevectors, with the long-ranged forces of the Born charges. A mode's diffusivity sums its couplings to the others by the heat flux, and we gave that sum's delta function a Gaussian's standard deviation of 1.2 meV, which is four spacings of the lower half of the modes. The modes have Bose–Einstein statistics, and the structure is frozen at every temperature. Anharmonicity, the long free paths of sound waves, any electrons' heat and a film's interfaces are left out.", "known_error": "It usually reads low, and it failed its check on films. For about 55 bulk oxide glasses at room temperature, it gave a median 0.8 of the measured value, and 0.65 to 1.1 for eight in ten. About a quarter of those were measured as diffusivities, which we multiplied by our own heat capacities. For 19 oxide and nitride films the median was 0.8 too, but that range was 0.5 to 1.6, and it predicted the changes between one laboratory's films no better than assuming none. In–Zn and In–Ga–Zn oxides read 0.45 to 0.75, and no oxide of Hf or Zr could be checked. Other temperatures are nearly unchecked, and the cold values can be much lower still, as Si₃N₄'s was at 100 K.", "numerical_tests": "In tests on three to fourteen oxide cells each, other k-points, a higher cutoff or HSE06 moved the value at 300 K by under 2%. Twice the atoms moved Al₂O₃'s by 2%, and SiO₂'s by −1 ± 8%. VASP's force constants, with our own sum, agreed within 3% in two cells.", "at_300_k_w_per_m_k": 0.84, "its_standard_error_over_the_cells": 0.03, "by_cell_at_300_k_w_per_m_k": {"1": 0.867, "2": 0.831, "3": 0.745, "4": 0.94, "5": 0.829, "6": 0.827}, "thermal_diffusivity_at_300_k_mm2_per_s": 0.336, "by_temperature_w_per_m_k": {"100 K": 0.413, "150 K": 0.575, "200 K": 0.693, "250 K": 0.779, "300 K": 0.84, "400 K": 0.918, "500 K": 0.961, "600 K": 0.988}}, "minimum_thermal_conductivity": {"method": "Cahill and Pohl's formula, for comparison, with the speeds of sound from Voigt's averages of VASP's r²SCAN+rVV10 elastic constants. For those a learned potential proposed how the ions follow a strain.", "known_error": "For about 75 oxides and nitrides, the value at 300 K was a median 1.0 times the measured one, and 0.7 to 1.6 for eight in ten. Such cells' Young's moduli average about a fifth under the measured ones, so the speeds are probably a tenth low.", "longitudinal_and_transverse_speeds_km_per_s": [5.85, 3.05], "at_300_k_w_per_m_k": 1.1, "at_high_temperature_w_per_m_k": 1.3}, "thermodynamics": {"method": "Our harmonic sums over the same r²SCAN+rVV10 modes of our DFT code, at constant volume.", "known_error": "They weren't checked against measurements. They leave out anharmonicity, expansion, the glass transition and the configurational entropy.", "heat_capacity_j_per_g_k": {"100 K": 0.192, "150 K": 0.294, "200 K": 0.379, "250 K": 0.445, "300 K": 0.494, "400 K": 0.56, "500 K": 0.598, "600 K": 0.622}, "vibrational_entropy_at_300_k_j_per_k_and_mole_of_atoms": 18.1, "zero_point_energy_mev_per_atom": 74.9}, "vibrations": {"method": "Our sums over the same harmonic r²SCAN+rVV10 modes and Allen–Feldman diffusivities of our DFT code, with the cells pooled. A participation ratio is 1 where all atoms share a mode's energy equally.", "known_error": "They weren't checked against measurements. In four cells of various glasses, VASP's wavenumbers agreed within about 5 cm⁻¹ (root mean square). So small a cell describes the lowest band poorly, and overstates a localised mode's participation ratio.", "columns": ["per cent of the modes", "their mean diffusivity in mm²/s", "per cent of the conductivity at 300 K", "their mean participation ratio at Γ", "per cent of the infrared intensity at Γ, by the Born charges of every cell"], "by_wavenumber_per_cm": {"0 to 50": [1.1, 1.081, 4.7, 0.11, 0.1], "50 to 100": [6.4, 0.508, 13.3, 0.21, 0.8], "100 to 150": [8.8, 0.424, 14.9, 0.27, 1.5], "150 to 200": [8.5, 0.401, 13.3, 0.35, 2.3], "200 to 250": [7.8, 0.356, 10.4, 0.39, 4.2], "250 to 300": [7.1, 0.319, 8.2, 0.41, 5.2], "300 to 350": [6.9, 0.294, 6.8, 0.38, 5.6], "350 to 400": [6.6, 0.27, 5.7, 0.36, 6.8], "400 to 450": [6.2, 0.261, 4.8, 0.35, 7.8], "450 to 500": [6.0, 0.258, 4.2, 0.31, 9.0], "500 to 550": [5.8, 0.246, 3.6, 0.31, 10.4], "550 to 600": [5.7, 0.234, 3.0, 0.26, 10.6], "600 to 650": [5.3, 0.213, 2.3, 0.24, 8.5], "650 to 700": [4.5, 0.206, 1.7, 0.21, 6.6], "700 to 750": [3.9, 0.192, 1.2, 0.17, 6.8], "750 to 800": [3.6, 0.168, 0.9, 0.14, 4.8], "800 to 850": [3.1, 0.148, 0.6, 0.11, 4.7], "850 to 900": [1.6, 0.108, 0.2, 0.07, 2.2], "900 to 950": [0.7, 0.054, 0.0, 0.02, 1.5], "950 to 1000": [0.3, 0.041, 0.0, 0.03, 0.7]}}, "dielectric_response": {"method": "Perturbation theory in r²SCAN+rVV10 by our DFT code, on a shifted 2×2×2 mesh, with the ions' part from the harmonic modes at Γ. One soft mode can dominate that part in a cell, so these are medians over every cell.", "known_error": "These weren't themselves checked against measurements. In 356 oxide cells both constants were a median 2% above those of a method in VASP, whose static constant erred by about 25% against measured oxides. That one was 1.6 to 1.8 times too high for five of nine films with much La or Zr, and only 0.4 to 0.6 of the four highest measured constants, those of Nb₂O₅, SrTa₂O₆, LaLuO₃ and a bismuth borate.", "electronic_dielectric_constant": 3.56, "static_dielectric_constant": 11.5, "mean_born_charges_e": {"Al": 2.82, "O": -1.95, "Sn": 3.87, "Zn": 2.13}}, "run_times": ["r²SCAN+rVV10 relaxation, perturbation theory with a field and Allen–Feldman sums in our DFT code, 6 runs (101 to 103 atoms): 506 to 595 s each on 16 vCPUs (AMD EPYC)."]}